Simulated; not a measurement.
{"fragment": "CH3CNCH", "formula": "C3H4N", "face": "δ-Ni₂Si(100)", "about": "Part of a network of reactions for the thermal atomic layer deposition of Ni2Si on itself. The slab was cut from the crystal at rev-vdW-DF2's lattice (a = 5.016, b = 3.715, c = 7.040 Å), and is 6.9 Å thick, with its lowest 44% of atoms held and Ni outermost. In rev-vdW-DF2 it had the lowest surface energy, by only 1 to 3%, of 57 endings of 9 low-index faces that aren't polar, each in its smallest cell, at chemical potentials midway between those of the film's equilibria with its two neighbouring solids. In rev-vdW-DF2's tests of this slab with Cl, CO and an adatom, a finer k-mesh than the energies' moved an energy of adsorption by up to 0.007 eV (0.5%), a wider cell (where the site was the same) by 0.009 eV (0.7%), and more held layers by 0.07 eV (5.0%), where the percentages are of those energies' mean size. The film is taken to be this form of the crystal, though it may grow in another, or be amorphous.", "method": "Plane-wave PAW DFT. rev-vdW-DF2 made the structures and vibrations, from starts that learned potentials proposed, and r²SCAN+rVV10, optB88-vdW and RPBE are single points on those structures. optB88-vdW is close kin to rev-vdW-DF2, so their agreement shows little, and RPBE has no dispersion, so it binds large fragments too weakly. A star marks what is adsorbed. Each fragment is alone in its cell on a clean face, where a film that grows is crowded and rough. Energies are electronic, with no zero-point energy unless they say so. The slab is Ni48Si24, with its lowest 32 atoms held, in a cell of 1.05 nm² by 25 Å, with a dipole correction. Its k-mesh is 2×2 shifted for structures and 3×3 for energies, which are extrapolated from a Gaussian smearing of 0.2 eV. Each energy had a search for lower electronic states. rev-vdW-DF2's also tested for a magnet, and the other methods have spin only where it found one. Free molecules and solids were relaxed in rev-vdW-DF2 too, in cells and meshes of their own, and each method has one cutoff for them and the slab. Atoms count as bonded within 1.22 times the sum of their covalent radii plus 0.1 Å, and hollows of different stacking aren't told apart. Wavenumbers are with the slab held still, so by the reduced mass the stretch of a bond to one of its atoms is too low, by up to about half where that atom is much the lighter.", "search": "The learned potential PET-MAD relaxed 112 starts, which were made by docking it at random sites. It then tried 64 changes to the lowest. Another learned potential relaxed 144 more starts. DFT relaxed 5 of the proposed structures.", "known_errors": ["Against 9 binding energies of H, O and small molecules on Ru, Rh and Ir, derived from measurements, the mean absolute error was 0.33 eV (29% of the mean size) in rev-vdW-DF2, 0.49 (43%) in r²SCAN+rVV10, 0.33 (29%) in optB88-vdW and 0.29 (25%) in RPBE. In rev-vdW-DF2, all of them were too strong. RPBE's error is mostly that of NH₃ and two alkanes, which it binds too weakly or not at all. In rev-vdW-DF2, 7 differences between them of over 0.2 eV (0.61 on average) were 25% off, and 100% had the right sign. So rev-vdW-DF2 missed our pass mark (0.2 eV and 25%, with differences under 50% off and 85% right in sign). Trends between faces are barely tested. No measured case had a halogen, a precursor or a large ligand, or was on Mo or a compound.", "A random 75 early fragments were searched again, about three times as hard and from another seed. In rev-vdW-DF2 that found a state over 0.1 eV lower (3% of a mean formation energy) in 6 of them, by at most 0.8 eV. The larger ones among them had had about 50 to 65 starts on PET-MAD, where later ones have 112."], "formation_energy_eV": {"reaction": "3 CH4(g) + NH3(g) → CH3CNCH* + 5.5 H2(g)", "rev-vdW-DF2": 3.91, "r²SCAN+rVV10": 4.36, "optB88-vdW": 3.84, "RPBE": 5.03, "range": "1.19 eV, 28% of their mean size (0.52 eV without RPBE)", "signs": "agree"}, "in_rev-vdW-DF2": {"bonded": "C to 1 Ni (×2)", "bonds_to_the_slab_Å": {"C1–Ni(s)": [1.87], "C4–Ni(s)": [1.9]}, "own_bonds_Å": {"C1–H2": 1.1, "C1–N3": 1.29, "N3–C4": 1.29, "C4–C5": 1.51, "C5–H6": 1.1, "C5–H7": 1.11, "C5–H8": 1.1}, "bader_charge_e": -0.25, "bader_charges_e": {"C1": 0.44, "H2": 0.06, "N3": -1.33, "C4": 0.47, "C5": 0.02, "H6": 0.03, "H7": 0.03, "H8": 0.02}, "work_function_eV": {"clean": 4.95, "with_it": 4.65}, "d_band_centre_of_the_bonded_atoms_when_clean_eV": -1.33, "largest_move_of_a_slab_atom_Å": 0.11, "wavenumbers_cm-1": "70 71 86 164 210 270 356 424 458 552 712 913 938 1044 1144 1274 1324 1406 1427 1602 2912 2942 2987 3040", "poses_and_their_eV_above_it_on_the_structures_mesh": [["C to 1 Ni (×2)", 0.0], ["C to 1 Ni (×2)", 0.02], ["C to 1 Ni and 1 Si (×2)", 0.14]], "structure_Å": "C1 0.00 0.00 1.79; H2 0.07 0.87 2.47; N3 0.59 -1.07 2.20; C4 1.19 -2.13 1.80; C5 1.14 -3.36 2.68; H6 1.35 -3.09 3.73; H7 0.12 -3.78 2.64; H8 1.84 -4.13 2.35; Ni(s) -0.71 0.31 0.08; Ni(s) 1.98 -2.24 0.08"}, "run_times": ["a search for a fragment's poses with the learned potential PET-MAD (80 atoms): 502 s on 16 vCPUs (AMD EPYC).", "relaxations with a learned potential, and not DFT (80 atoms): 24 s on one shared H100.", "rev-vdW-DF2 relaxation of a slab, 6 runs (72 to 80 atoms): 23 to 208 s each on 16 vCPUs (AMD EPYC).", "rev-vdW-DF2 single point on a slab, with a search for lower electronic states, 3 runs (72 to 80 atoms): 17 to 370 s each on 16 vCPUs (AMD EPYC, Intel Xeon).", "r²SCAN+rVV10 single point on a slab, with a search for lower electronic states, 2 runs (72 to 80 atoms): 100 to 172 s each on 16 vCPUs (AMD EPYC).", "optB88-vdW single point on a slab, with a search for lower electronic states, 2 runs (72 to 80 atoms): 37 to 51 s each on 16 vCPUs (AMD EPYC).", "RPBE single point on a slab, with a search for lower electronic states, 2 runs (72 to 80 atoms): 30 to 40 s each on 16 vCPUs (AMD EPYC).", "rev-vdW-DF2 force constants of an adsorbate by finite differences in the DFT code, 2 runs (80 atoms): 694 to 1,144 s each on 16 vCPUs (Intel Xeon)."]}